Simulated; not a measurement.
{"reaction": "WCp2H2 + H2O → WCp2H(OH) + H2", "what": "Exchange of H in bis(cyclopentadienyl)dihydridotungsten with H2O, in the gas", "ligands": {"Cp": "cyclopentadienyl", "OH": "hydroxo"}, "about": "Each species is calculated as one uncharged molecule in vacuum, in its lowest form found, whatever its form in a real solid, liquid or vapour. Molecules are chosen to fill series, and some have never been made.", "series": ["Exchange of H in WCp2H2 with a co-reactant, in the gas"], "method": {"program": "The DFT code, in Gaussian basis sets, with all electrons and scalar relativity (X2C).", "structures": "Shapes, conformers and spins were searched with the learned potential OrbMol-v2. The lowest few of each spin were then relaxed in PBE0-D3(BJ), which also gave the harmonic vibrations. That used x2c-TZVPPall on C and H, and the energies' basis on other atoms.", "energies": "Single points on those structures, each with a search for lower electronic states, in x2c-TZVPPall (quadruple zeta from K on) with added diffuse functions, and with no counterpoise correction. Open shells are unrestricted, and so is a singlet where that lowers it. Each species has the spin that is lowest in ωB97M-V, which is the main method. ωB97M(2) is a double hybrid. Its second-order term can fail badly for a partly filled d shell, above all in the first row.", "CCSD(T)": "On restricted Hartree–Fock orbitals, in x2c-TZVPPall, plus MP2's change on going to x2c-QZVPPall with added diffuse functions. Hf to Hg instead have cc-pwCVTZ-PP and cc-pwCVQZ-PP, with core potentials. The valence is correlated, with any shells just under it, and the rest is frozen. It isn't extrapolated to a complete basis.", "thermal_terms": "An ideal gas at 1 bar, of rigid rotors with PBE0-D3(BJ)'s unscaled harmonic vibrations. The entropy of modes under about 100 cm⁻¹ is damped by Grimme's formula. Only one conformer counts, so entropies and free energies of floppy molecules are rough. All the methods share these terms, and the spin–orbit shift.", "charges_and_bond_orders": "Intrinsic charges and spin populations come from the DFT code's own form of intrinsic atomic orbitals, and bond orders are Wiberg–Mayer indices in similar orbitals.", "spin_orbit_coupling": "Its shift is that of self-consistent two-component PBE0, in a triple-zeta basis with spin–orbit core potentials on heavy atoms. A light degenerate radical has its first-order lowering instead, and a free F, Cl or Br atom has its hydride's shift plus that lowering (an atom's from the DFT code's built-in PBE atom)."}, "check_against_measurements": "This reaction counts as unchecked, as the check had too few cases like it. On 30 measured exchange enthalpies (nearly all the mean, per ligand, of replacing all of a centre's halides, methyls or hydrides with HF or water), ωB97M-V is off by a mean of 5 kJ/mol (11%), and passes the marks that were set beforehand.", "check_of_the_search": "Of 139 random reactions that were searched again, with 2.5 times the effort and other random starts, 0 of 263 species and 2 of 32 saddles came out over 4 kJ/mol lower. The largest fall in a barrier was 41 kJ/mol (13%). The reaction enthalpies moved by a mean of 0.1 kJ/mol (0.04%). That leaves out 1 whose repeat hadn't ended.", "products_less_reactants": {"enthalpy_at_298_K_kJ_per_mol": {"ωB97M-V": 33.0, "PBE0-D3(BJ)": 39.1, "r²SCAN-D4": 20.2, "ωB97M(2)": 33.6, "CCSD(T)": 30.2}, "agreement": "The 5 values agree on its sign. They span 19 kJ/mol, or 57% of ωB97M-V's.", "its_parts_kJ_per_mol": {"ωB97M-V electronic energy": 44.1, "spin–orbit shift": -0.2, "PBE0-D3(BJ) zero-point energy": -13.2, "heating to 298 K": 2.3}, "PBE0-D3(BJ)_entropy_at_298_K_J_per_mol_K": -30, "ωB97M-V_Gibbs_energy_at_1_bar_kJ_per_mol": {"298 K": 42, "500 K": 47, "700 K": 51}, "D3(BJ)_dispersion's_part_of_PBE0's_value_kJ_per_mol": -5.0}, "barrier": {"path": "One step, in the reactant's spin, in which one molecule of the co-reactant binds to the centre, and passes a hydrogen to the leaving ligand's donor atom. No other mechanism was searched, and one may be faster. Any complex of the two reactants isn't calculated here. Where a Lewis acid meets a base such as NH3 or H2O, the barrier from their complex can be higher by 100 kJ/mol or more.", "search": "It's the lowest found in 32 tries with the learned potential OrbMol-v2, refined in PBE0-D3(BJ). Only the potential's own saddle, which lies close by, was followed downhill to both sides.", "check_against_measurements": "This kind of step is unchecked, as the check had no such case. A check on 9 measured activation energies (of β-hydride elimination from alkyls of B, Al and Ga, and of the decay of SiH4, Si2H6 and GeH4) missed its marks, as only 5 gave a saddle in PBE0. With ωB97M-V added for such saddles, 9 of the same cases give one, and ωB97M-V is off by a mean of 10 kJ/mol (6.3%), and most on Si2H6, whose saddle lies under its products. Its changes between like molecules are 83% off, and too few are clear for a verdict.", "from_the_separate_reactants_to_the_saddle_without_tunnelling": {"enthalpy_at_298_K_kJ_per_mol": {"ωB97M-V": 214.1, "PBE0-D3(BJ)": 202.3, "r²SCAN-D4": 183.3, "ωB97M(2)": 212.7, "CCSD(T)": 205.8}, "agreement": "The 5 values agree on its sign. They span 31 kJ/mol, or 14% of ωB97M-V's.", "its_parts_kJ_per_mol": {"ωB97M-V electronic energy": 221.7, "spin–orbit shift": -0.3, "PBE0-D3(BJ) zero-point energy": -2.0, "heating to 298 K": -5.2}, "PBE0-D3(BJ)_entropy_at_298_K_J_per_mol_K": -146, "ωB97M-V_Gibbs_energy_at_1_bar_kJ_per_mol": {"298 K": 258, "500 K": 288, "700 K": 317}, "D3(BJ)_dispersion's_part_of_PBE0's_value_kJ_per_mol": -12.9}, "saddle_in_PBE0-D3(BJ)": {"imaginary_wavenumber_cm⁻¹": 705, "breaking": [{"bond": "O–H", "length_Å": 1.479, "order": 0.21}, {"bond": "W–H", "length_Å": 1.879, "order": 0.29}], "forming": [{"bond": "H–H", "length_Å": 0.898, "order": 0.52}, {"bond": "W–O", "length_Å": 2.108, "order": 0.53}], "moving_hydrogen's_intrinsic_charge_e": 0.2, "centre's_intrinsic_charge_e": 0.97, "atoms_Å": "W 0.000 0.000 0.000; C -0.367 2.273 0.021; C -1.470 1.465 -0.460; C -2.011 0.927 0.759; C -1.640 1.822 1.864; C -0.665 2.642 1.414; H 0.220 2.899 -0.636; H -1.926 1.490 -1.439; H -2.892 0.301 0.792; H -2.035 1.768 2.868; H -0.132 3.388 1.987; C -0.138 -1.631 -1.693; C -1.379 -1.523 -1.042; C -1.182 -1.895 0.331; C 0.181 -2.251 0.504; C 0.825 -2.051 -0.738; H 0.055 -1.417 -2.731; H -2.311 -1.227 -1.496; H -1.944 -1.941 1.090; H 0.649 -2.545 1.428; H 1.879 -2.180 -0.930; H 0.386 0.570 -1.544; H 1.847 0.341 -0.074; O 0.740 0.243 1.959; H 1.661 0.329 0.804; H 0.378 1.055 2.339"}}, "rates": {"method": "Transition-state theory for this one path, with no tunnelling or recrossing, for a free precursor molecule in 100 Pa of the co-reactant. It's capped where the step or its reverse would outrun the collisions of hard spheres 5 Å across. Where the two bind by over about 90 kJ/mol, most of the precursor can be held as their complex, and reacts more slowly than this. It's the forward rate alone, in the high-pressure limit, so a small molecule at a reactor's pressure can be far slower, and a surface far faster. The rates aren't checked against measurements, and an error of 10 kJ/mol changes one 8-fold at 300 °C. The methods share their entropies, whose error can be tenfold too, and isn't in the spread.", "200 °C": {"log10_of_the_rate_per_s": {"ωB97M-V": -21.3, "PBE0-D3(BJ)": -20.0, "r²SCAN-D4": -17.9, "ωB97M(2)": -21.2, "CCSD(T)": -20.4}, "spread_across_methods_in_powers_of_ten": 3.4, "in_ωB97M-V": {"set_by": "the saddle", "ΔH_kJ_per_mol": 214, "log10_of_the_prefactor_of_exp(−ΔH/RT)_per_s": 2.3}}, "300 °C": {"log10_of_the_rate_per_s": {"ωB97M-V": -17.1, "PBE0-D3(BJ)": -16.0, "r²SCAN-D4": -14.3, "ωB97M(2)": -17.0, "CCSD(T)": -16.4}, "spread_across_methods_in_powers_of_ten": 2.8, "in_ωB97M-V": {"set_by": "the saddle", "ΔH_kJ_per_mol": 215, "log10_of_the_prefactor_of_exp(−ΔH/RT)_per_s": 2.4}}, "400 °C": {"log10_of_the_rate_per_s": {"ωB97M-V": -14.2, "PBE0-D3(BJ)": -13.2, "r²SCAN-D4": -11.8, "ωB97M(2)": -14.0, "CCSD(T)": -13.5}, "spread_across_methods_in_powers_of_ten": 2.4, "in_ωB97M-V": {"set_by": "the saddle", "ΔH_kJ_per_mol": 215, "log10_of_the_prefactor_of_exp(−ΔH/RT)_per_s": 2.6}}}, "species": [{"species": "WCp2H2", "name": "bis(cyclopentadienyl)dihydridotungsten", "formula": "C10H12W", "spin": "singlet", "spins_tried": ["singlet", "triplet"], "starts_relaxed": {"by the learned potential": 38, "by DFT, until clearly higher": 2}, "in_PBE0-D3(BJ)": {"bonds_to_the_centre": [{"ligand": "Cp", "count": 2, "binds": "by 5 of its 5 possible donor atoms", "distances_Å": {"W–C": [2.216, 2.259, 2.26, 2.33, 2.33]}, "sum_of_those_bonds'_orders": 1.82, "ligand's_intrinsic_charge_e": -0.22}, {"ligand": "H", "count": 2, "distances_Å": {"W–H": 1.693}, "bond_order": 0.76, "relaxed_force_constant_N_per_m": 229, "ligand's_intrinsic_charge_e": -0.13}], "angles_degrees": {"Cp–W–Cp": [152], "Cp–W–H": [101], "H–W–H": [78]}, "centre's_charge_e": {"intrinsic": 0.7, "Bader": 1.53}, "dipole_moment_D": 1.36, "highest_filled_level_eV": -4.78, "orbital_gap_eV": 4.49, "zero_point_energy_kJ_per_mol": 487.9, "entropy_at_298_K_J_per_mol_K": 390, "strongest_harmonic_infrared_bands_[cm⁻¹,km/mol]": [[779, 34], [828, 71], [1015, 25], [1989, 41], [2004, 69]], "atoms_Å": "W 0.000 0.000 0.000; C -0.547 2.259 -0.166; C -1.721 1.460 -0.118; C -1.719 0.795 1.151; C -0.530 1.168 1.860; C 0.173 2.083 1.030; H -0.239 2.870 -0.998; H -2.497 1.430 -0.864; H -2.502 0.159 1.529; H -0.255 0.880 2.860; H 1.122 2.536 1.263; C 0.582 -1.743 -1.433; C -0.809 -1.774 -1.143; C -0.933 -1.992 0.268; C 0.380 -2.064 0.837; C 1.301 -1.918 -0.235; H 1.015 -1.574 -2.404; H -1.607 -1.724 -1.863; H -1.858 -2.127 0.804; H 0.632 -2.269 1.864; H 2.374 -1.905 -0.142; H 0.541 0.621 -1.479; H 1.623 0.355 0.325"}}, {"species": "H2O", "name": "water", "formula": "H2O", "smiles": "O", "spin": "singlet"}, {"species": "WCp2H(OH)", "name": "bis(cyclopentadienyl)hydrido(hydroxo)tungsten", "formula": "C10H12OW", "spin": "singlet", "spins_tried": ["singlet", "triplet"], "starts_relaxed": {"by the learned potential": 38, "by DFT, until clearly higher": 3}, "in_PBE0-D3(BJ)": {"bonds_to_the_centre": [{"ligand": "Cp", "count": 2, "binds": "by 5 of its 5 possible donor atoms", "distances_Å": {"W–C": [2.223, 2.242, 2.3, 2.334, 2.379]}, "sum_of_those_bonds'_orders": 1.84, "ligand's_intrinsic_charge_e": -0.2}, {"ligand": "H", "count": 1, "distances_Å": {"W–H": 1.689}, "bond_order": 0.77, "relaxed_force_constant_N_per_m": 227, "ligand's_intrinsic_charge_e": -0.14}, {"ligand": "OH", "count": 1, "distances_Å": {"W–O": 2.029}, "bond_order": 0.7, "relaxed_force_constant_N_per_m": 239, "ligand's_intrinsic_charge_e": -0.48}], "angles_degrees": {"Cp–W–Cp": [144], "Cp–W–H": [101], "Cp–W–O": [106], "H–W–O": [82]}, "centre's_charge_e": {"intrinsic": 1.03, "Bader": 1.81}, "dipole_moment_D": 2.08, "highest_filled_level_eV": -4.67, "orbital_gap_eV": 4.33, "zero_point_energy_kJ_per_mol": 505.0, "entropy_at_298_K_J_per_mol_K": 418, "strongest_harmonic_infrared_bands_[cm⁻¹,km/mol]": [[448, 72], [534, 74], [812, 41], [904, 89], [1989, 62]], "atoms_Å": "W 0.000 0.000 0.000; C -1.567 -1.689 -0.592; C -0.277 -2.034 -1.038; C 0.120 -1.014 -1.975; C -0.914 -0.031 -2.047; C -1.960 -0.475 -1.176; H -2.100 -2.195 0.196; H 0.268 -2.927 -0.782; H 1.009 -1.037 -2.579; H -0.960 0.817 -2.710; H -2.884 0.045 -0.989; C 1.048 1.881 0.901; C 1.333 1.733 -0.495; C 2.069 0.516 -0.632; C 2.201 -0.093 0.667; C 1.592 0.784 1.585; H 0.493 2.690 1.345; H 1.129 2.460 -1.263; H 2.522 0.154 -1.537; H 2.727 -1.002 0.907; H 1.432 0.565 2.628; H -1.161 1.180 0.340; O -0.654 -0.728 1.778; H -1.341 -0.170 2.140"}}, {"species": "H2", "name": "hydrogen", "formula": "H2", "smiles": "[H][H]", "spin": "singlet"}], "run_times": ["search over shapes, conformers and spins, with the learned potential OrbMol-v2, 4 runs (2 to 24 atoms): 10 to 442 s each on 4 vCPUs (AMD EPYC).", "PBE0-D3(BJ) relaxations and vibrations, in the DFT code, 2 runs (23 to 24 atoms): 264 to 551 s each on 16 vCPUs (AMD EPYC).", "single points in four functionals, with PBE0's charges and bond orders, in the DFT code, 3 runs (23 to 26 atoms): 144 to 247 s each on 16 vCPUs (AMD EPYC).", "PBE0-D3(BJ) relaxations and vibrations, in the DFT code, 2 runs (2 to 3 atoms): 3 to 7 s each on 4 vCPUs (AMD EPYC).", "single points in four functionals, with PBE0's charges and bond orders, in the DFT code, 2 runs (2 to 3 atoms): 10 to 13 s each on 4 vCPUs (AMD EPYC).", "PBE0 single points without and with spin–orbit coupling, in the DFT code, 3 runs (23 to 26 atoms): 25 to 52 s each on 8 vCPUs (AMD EPYC, Intel Xeon).", "CCSD(T) in a triple-zeta basis, and MP2 in a quadruple-zeta one, in the DFT code, 3 runs (23 to 26 atoms): 39 to 54 s each on one H200.", "PBE0 single points without and with spin–orbit coupling, in the DFT code, 2 runs (2 to 3 atoms): 3 s each on 4 vCPUs (AMD EPYC).", "CCSD(T) in a triple-zeta basis, and MP2 in a quadruple-zeta one, in the DFT code, 2 runs (2 to 3 atoms): 3 s each on 4 vCPUs (AMD EPYC).", "search for the saddle point, with the learned potential OrbMol-v2 (26 atoms): 527 s on 4 vCPUs (Intel Xeon).", "PBE0-D3(BJ) saddle search and vibrations, in the DFT code (26 atoms): 278 s on 16 vCPUs (AMD EPYC)."]}